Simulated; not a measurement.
{"formula": "NaBa3FeO6", "space_group": "R-3c", "property": "effective masses", "method": {"name": "r²SCAN+U without spin–orbit coupling or phonons, as the bare bands' conductivity masses, averaged over each edge's carriers at 300 K", "program": "The DFT code and BoltzTraP2 26.3.1"}, "notes": ["A carrier's mass is the harmonic mean over directions.", "The distance to the next band is the least at one k-point, among the states within 0.1 eV of the edge.", "The moments are held in their order, which a real crystal may have lost at 300 K. Another order, even of nearly the same energy, can halve or double a heavy mass.", "These masses can depend strongly on the U, and with the same U two codes differed by a quarter in one of our tests. Real carriers in such a crystal may hop as small polarons, which are left out.", "Coordinates of k are in the reciprocal axes of the conventional cell.", "The remaining notes are on the crystal's structure and ground state.", "In our tests on oxides, the gap in r²SCAN with a U missed measured ones by 0.5 eV on average, and was about as often too wide as too narrow.", "r²SCAN+U can choose the wrong magnetic order, or give one to a crystal that really has none."], "caution": "Some of these results are doubtful; see the notes after them.", "values": {"electron_mass_mₑ": 14, "electron_masses_by_direction_mₑ": {"in the ab plane": 13, "along c": 15}, "electron_density_of_states_mass_mₑ": 21, "effective_density_of_conduction_states_at_300_K_per_cm3": 2.3e+21, "conduction_bottom_at": "zone-boundary point k = (0.5, 0.5, 0)", "distance_to_the_next_conduction_band_of_its_spin_eV": 0.0, "hole_mass_mₑ": 5.0, "hole_masses_by_direction_mₑ": {"in the ab plane": 5.4, "along c": 4.2}, "hole_density_of_states_mass_mₑ": 12, "effective_density_of_valence_states_at_300_K_per_cm3": 1e+21, "valence_top_at": "zone-boundary point k = (0.5, 0.5, 0)", "distance_to_the_next_valence_band_of_its_spin_eV": 0.0}, "structure": {"cell": {"a": 10.019, "c": 11.745}, "sites": [["Na", "6a", 0, 0, 0.25], ["Ba", "18e", 0.3561, 0, 0.25], ["Fe", "6b", 0, 0, 0], ["O", "36f", 0.0142, 0.1611, 0.4043]], "relaxed_in": "r²SCAN+U (U = 2.5 eV on Fe)", "starting_structure": "a guess, made by putting other elements into another crystal's structure, and relaxing or resizing it with learned potentials"}, "ground_state": {"method": "r²SCAN+U", "program": "dft", "energy_above_hull_meV_per_atom": 0, "magnetic_order": "antiferromagnetic"}, "notes_on_the_results": {"notes": ["HSE06 puts the valence top near k = (0.33, 0.33, 0), so the holes' masses may differ from these.", "The gap of these bands, 1.58 eV, is well under HSE06's, 2.64, but HSE06 can overstate the gaps of such compounds, so either may be the nearer."], "on_the_method": {"known_error": "We have no test on magnets or on bands as narrow as its electrons' and holes', whose masses depend strongly on the functional and the U, and whose real carriers often hop as small polarons."}}, "run_times": {"this_property": ["r²SCAN+U single point with band energies, 6 runs (22 atoms, 128 k-points, spin-polarised): from 10 s (bands at 32 k-points) to 56 s (bands at 158 k-points) on 16 vCPUs, summing to 3.9 min.", "BoltzTraP2, band interpolation and Boltzmann transport (22 atoms, 24 bands, 380 irreducible k-points): 7 s on 4 vCPUs (AMD EPYC).", "Together these used 63 vCPU-minutes."]}}